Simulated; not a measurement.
{"formula": "Ta3GeB2", "space_group": "P6_3/mmc", "property": "electric field gradients and quadrupole couplings", "method": {"name": "r²SCAN", "program": "dft", "known_error": "In our tests on 74 crystals, 83 quadrupole couplings of various elements lay typically 10% from the measured ones, and within 25% four times in five, though small ones can be far off."}, "notes": ["The gradients are for atoms at rest. Vzz is the tensor's principal value of largest size. A coupling is the size of eQVzz/h, for the isotope's tabulated quadrupole moment Q (Stone, IAEA, INDC(NDS)-0833, 2021). A site's number counts its element's sites in the structure's order.", "Spin–orbit coupling is left out, which can move the gradients at and beside Ta. In our tests it moved some heavy elements' by next to nothing, and Bi's in Bi₂Se₃ by over half."], "caution": "Some of these results are doubtful; see the notes after them.", "values": {"sites": {"Ta1": {"Vzz_1e21_V_per_m2": -4.86, "asymmetry": 0.0, "isotope": "181Ta", "quadrupole_coupling_size_MHz": 373, "highest_NQR_line_MHz": 79.9}, "Ta2": {"Vzz_1e21_V_per_m2": 3.51, "asymmetry": 0.0, "isotope": "181Ta", "quadrupole_coupling_size_MHz": 269, "highest_NQR_line_MHz": 57.6}, "Ge": {"Vzz_1e21_V_per_m2": -14.2, "asymmetry": 0.0, "isotope": "73Ge", "quadrupole_coupling_size_MHz": 67.2, "highest_NQR_line_MHz": 11.2}, "B": {"Vzz_1e21_V_per_m2": 0.07, "asymmetry": 0.0, "Vzz_axis": "along c", "isotope": "11B", "quadrupole_coupling_size_MHz": 0.068, "highest_NQR_line_MHz": 0.034}}}, "structure": {"cell": {"a": 3.268, "c": 17.914}, "sites": [["Ta", "2a", 0, 0, 0], ["Ta", "4f", "1/3", "2/3", 0.141], ["Ge", "2b", 0, 0, 0.25], ["B", "4f", "1/3", "2/3", 0.5743]], "relaxed_in": "r²SCAN", "starting_structure": "a calculated one from the Open Quantum Materials Database"}, "ground_state": {"method": "r²SCAN", "program": "dft", "energy_above_hull_meV_per_atom": 91, "magnetic_order": "none"}, "notes_on_the_results": {"notes": ["By Löwdin's projections, B's p orbital along the axis of Vzz holds 0.92 electrons, and the two across it 0.91 each on average. These counts move charge from anions to cations, so they compare only between sites with like neighbours, and to about 0.03 electron. In our tests an imbalance of under 0.2 electron followed the gradient poorly.", "At Ta1, Ta2 and Ge, a coarser mesh of k-points may change the gradient by up to a quarter, or by 0.04 × 10²¹ V/m² where it is small."]}, "run_times": {"this_property": ["r²SCAN single point with electric field gradients (12 atoms, 1,444 k-points): 8 s on 16 vCPUs (AMD EPYC).", "r²SCAN single point with electric field gradients (12 atoms, 675 k-points): 12 s on 4 vCPUs (AMD EPYC).", "r²SCAN single point (12 atoms, 675 k-points): 16 s on 4 vCPUs (AMD EPYC).", "Together these used 4.0 vCPU-minutes."]}}